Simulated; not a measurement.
{"formula": "Sc7Au2Se2", "space_group": "Imm2", "property": "Bader charges", "method": {"name": "r²SCAN, with Bader's analysis of the density", "program": "our DFT code", "known_error": "In our tests on over 100 crystals, our DFT code's and VASP's mean charges of an element differed by 0.01 e in the median, and by about 0.3 e at most, in perchlorates, where our DFT code's match a calculation with all the electrons."}, "notes": ["Sites are numbered by element in the order of the structure's list, and are given only where an element's atoms differ by 0.05 e or more.", "A Bader charge is not an oxidation state: in a salt it's usually smaller, and in an alloy it also counts how the atoms share the space.", "Our own script averages the atoms' charges, and gives any maximum of the density on a bond between two like atoms of a non-metal or metalloid to those atoms.", "Electrons between the atoms, as in an electride, count as an atom's unless the density has a maximum there.", "The values leave out spin–orbit coupling."], "caution": "The crystal's structure or ground state is in some doubt; see the notes after the results.", "structure": {"cell": {"a": 3.766, "b": 13.989, "c": 8.887}, "sites": [["Sc", "2a", 0, 0, 0], ["Sc", "4d", 0, 0.1178, 0.4057], ["Sc", "4d", 0, 0.3187, 0.6231], ["Sc", "4d", 0, 0.3661, 0.2508], ["Au", "4d", 0, 0.2363, 0.9226], ["Se", "2a", 0, 0, 0.6568], ["Se", "2b", 0, 0.5, 0.7516]], "relaxed_in": "r²SCAN", "starting_structure": "a calculated one, made by putting other elements into a structure from the Materials Project or the Crystallography Open Database and relaxing it with the learned potential PET-OMat"}, "values": {"mean_charges_e": {"Sc": 1.35, "Au": -3.0, "Se": -1.72}, "charges_of_unlike_sites_e": {"Sc1": 1.09, "Sc2": 1.41, "Sc3": 1.4, "Sc4": 1.37, "Se1": -1.67, "Se2": -1.77}, "mean_basin_volumes_Å3": {"Sc": 13.9, "Au": 38.0, "Se": 30.4}}, "ground_state": {"method": "r²SCAN", "program": "our DFT code", "energy_above_hull_meV_per_atom": 32, "magnetic_order": "ferromagnetic", "kind_of_order_is_decided_in_this_method": false}, "notes_on_the_results": {"notes": ["The remaining notes are on the crystal's structure and ground state.", "The magnetic order is undecided, since the lowest states are too close to rank with confidence. DFT often gives a metal weak moments that the real one lacks, so this one's may not be real."]}, "run_times": {"this_property": ["Our DFT code, r²SCAN single point with Bader charges (11 atoms, 540 k-points, spin-polarised): 91 s on 16 vCPUs (AMD EPYC)."]}}